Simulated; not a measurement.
{"property": "capture of carriers at a defect's level", "host": "α-Al₂O₃", "formula": "Al2O3", "space_group": "R-3c", "defect": "Pb on a site of Al", "symbol": "Pb_Al", "level": "(0/-1)", "series": ["Capture at the levels of Pb_Al in α-Al₂O₃", "Capture at the (0/-1) level of Pb_Al in α-Al₂O₃, alone and with a neighbouring defect", "Capture at the (0/-1) level of defects on a site of Al in α-Al₂O₃", "Capture at the (0/-1) level of Pb on a cation's site, in several hosts"], "method": "Every value is calculated by DFT, and not measured, in our plane-wave PAW DFT code. Each is under its method's name: the screened hybrid HSE06; DD-r²SCAN, which is r²SCAN with a share of 1/ε∞ = 0.322 of unscreened exact exchange; the middle-range hybrid HISS; or plain r²SCAN, whose gap is too narrow. The cell has 190 sites, on r²SCAN's lattice, with one mean-value k-point and smooth cutoffs centred on 510 eV (HSE06 and HISS) and 540 eV (DD-r²SCAN and r²SCAN). Each charge's start came from a search of many sites, shapes and spins in r²SCAN and HSE06. HSE06 relaxed those starts. To find two states that a downhill path joins, one charge's structure is then given the other charge and relaxed. Each method relaxed both states at those spins, and followed each along the line through the minima, with closed shells kept unpolarised. Lower electronic states were searched for at both minima's structures, and not at the other points. The points take a looser SCF tolerance than the default, which moved a test's energy by under 0.2 meV. Where the carrier leaves its orbital on the defect, the difference of the two curves is extended as a straight line. Levels have Kumagai and Oba's correction (Phys. Rev. B 89, 195205), and count from that method's own band edges. The ions beyond the cell are added, as a second vibration that a point charge displaces, to the relaxation energies, Huang–Rhys factors, light, barriers and cross-sections. Cross-sections follow Alkauskas, Yan and Van de Walle (Phys. Rev. B 90, 075202), on each method's anharmonic curves. All take HSE06's electron–phonon coupling with the bands within 26 meV of the edge, uncorrected for the cell's charge, and a point charge's Sommerfeld factor at HSE06's harmonic mean mass. That analysis is by our own code. There is no spin–orbit coupling, dispersion term, vibrational entropy or narrowing of the gap by vibrations.", "lab_check": {"result": "This kind missed most of the marks that were set before it was compared with measurements. Only its levels passed. The figures are HSE06's, mostly for Si, Ge and GaN, and no gate oxide or silicon nitride was checked.", "levels": "Passed in HSE06 and DD-r²SCAN, and missed in the other two. 55 of 57 were found, and missed by 0.13 eV on average (10% of the gap), and by up to 0.67. DD-r²SCAN's missed by 0.13, HISS's by 0.18 and r²SCAN's by 0.28. Differences within a host missed by 0.14 eV, which is 90% of their mean size, though those over 0.2 eV had the right sign in 93% of pairs. The only three in oxides (Ga₂O₃ and ZnO) were all about 0.4 eV too shallow (34 to 71% of their depth). HSE06's gaps of GaN and AlN are 8% too narrow, and the other hybrids' 5 to 16% too wide. Oxides' gaps may be further off.", "relaxation_energies": "Missed. 20 were too large by 0.17 eV on average (53% of the measured mean), as an offset and not a factor, and the other hybrids' were larger still. In GaN about 0.07 eV of that comes from how the measured ones are defined. Changes within a host were good to 28%, and those over 0.1 eV had the right sign in 96% of pairs. Ten phonon energies were 37% too low, largely as they leave out the ions beyond the cell.", "light": "Missed. All 16 energies were too low, by 0.45 eV on average (17%; DD-r²SCAN's missed by 12% and HISS's by 11%) and by up to 1.3 in ZnO, though changes over 0.2 eV within a host all had the right sign. Ten widths in GaN were within 11% on average, but their order was unreliable.", "cross_sections": "Missed badly. 30 of 44 got a value. The 16 that release under three times their relaxation energy were off by a median factor of 10, and by up to 10⁵. The other 14 were off by a median factor of about 6,000, and by up to 10¹⁰ or more, nearly all too low, as were all 7 at attractive centres.", "barriers": "Missed. The cross-sections' own had a value for only 11, which missed by 0.02 eV on average, or as much as their size. Of the 16 classical barriers on the curves, 8 were under 0.1 eV, and the rest were 0.12 to 2.3 eV. So a high barrier or a small cross-section here doesn't show that the real capture is slow."}, "known_error": "A random sample, of 69 levels of 25 defects, was repeated in HSE06 in a cell about twice as large, at one k-point. In gaps over 2 eV the levels moved by 0.3% of the gap on average, the relaxation energies by 1.5% of their mean and the barriers by 5% of theirs. In narrower gaps those were 1.3%, 7% and 27%, the last mostly in a few cases. Cross-sections typically moved under twofold, but at worst by over 10⁵ (in Ge). By the later, fuller set of those repeats, about one in nine distances between the minima, and one in seven Huang–Rhys factors, moved by 10% or more. Searching 26 crossings in all coordinates changed their barriers by about 20% of their mean, and lowered 5 by over 0.1 eV. In a small cell, VASP's HSE06 repeated 172 sums of the two relaxation energies to 0.3% of their mean in the wider gaps, and to 0.5% in the narrower. In one more it ended in another electronic state, and was 55% higher. A barrier that rests on an extended curve is rough. Searching 47 defects again, with three times the random moves, found a state that was over 0.1 eV lower at 5 of their 154 stable charges (3%), all in oxides.", "definitions": "Q is the mass-weighted distance along the straight line from the higher charge's minimum (x = 0) to the lower's (x = 1). A charge's relaxation energy is its energy at the other's structure above its own minimum. Its phonon energy is from the cell's curvature along Q about that minimum, and its Huang–Rhys factor counts the phonons in its relaxation. A barrier on the curves is the least classical energy at which the two states meet, with the carrier at its band's edge. Tunnelling or a crossing off the line can make a real activation energy far lower, and a repulsive centre's field adds to it. Marcus's is (released − λ)²/4λ, for the mean relaxation energy λ, where the two are within twofold. A capture is inverted if it releases more than the final charge's relaxation energy. Light's energies are vertical ones, between the level and that band's edge. They're given where they lie in the gap and both charges keep the carrier on the defect, and don't show that it glows. A width is at half height, for a Gaussian. It takes one vibration along the line for all those in the cell, and so is narrower than they would give wherever soft and stiff ones both take part. A cross-section is for direct capture by many phonons alone, into one final structure, and is the coefficient over √(3kT/m), with the density-of-states mass. It leaves out capture through excited or hydrogen-like states, other vibrations, Auger capture and light, so a real one can be far larger. The carrier is taken to be in its band, though many oxides trap holes by themselves. A host's atom between the sites, with an empty site beside it, has sometimes just swung aside by about 1 Å, with its bonds whole. A small v is a vacancy.", "band_gap_eV": {"HSE06": 8.11, "DD-r²SCAN": 10.15, "HISS": 9.45, "r²SCAN": 7.15}, "level_above_valence_band_eV": {"HSE06": 4.31, "DD-r²SCAN": 5.37, "HISS": 4.93, "r²SCAN": 3.55}, "distance_between_the_minima_u½Å": {"HSE06": 2.36, "DD-r²SCAN": 2.37, "HISS": 2.41, "r²SCAN": 2.26}, "longest_move_of_an_atom_Å": {"HSE06": 0.14, "DD-r²SCAN": 0.14, "HISS": 0.14, "r²SCAN": 0.13}, "part_of_each_relaxation_energy_from_ions_beyond_the_cell_eV": 0.39, "states": [{"charge": 0, "net_spin_μB": 1, "relaxation_energy_eV": {"HSE06": 1.26, "DD-r²SCAN": 1.35, "HISS": 1.37, "r²SCAN": 1.18}, "phonon_energy_meV": {"HSE06": 37, "DD-r²SCAN": 39, "HISS": 39, "r²SCAN": 37}, "Huang_Rhys_factor": {"HSE06": 27.0, "DD-r²SCAN": 28.0, "HISS": 29.0, "r²SCAN": 25.0}}, {"charge": -1, "net_spin_μB": 0, "structure_in_HSE06": "One Pb lies 0.47 Å from a 6-fold site of Al, with 6 O at 2.19 to 2.46 Å.", "relaxation_energy_eV": {"HSE06": 1.35, "DD-r²SCAN": 1.45, "HISS": 1.48, "r²SCAN": 1.28}, "phonon_energy_meV": {"HSE06": 37, "DD-r²SCAN": 39, "HISS": 38, "r²SCAN": 37}, "Huang_Rhys_factor": {"HSE06": 30.0, "DD-r²SCAN": 31.0, "HISS": 32.0, "r²SCAN": 27.0}}], "electron_capture": {"reaction": "Pb_Al(0) + e⁻ → Pb_Al(-1)", "centre": "neutral", "energy_released_eV": {"HSE06": 3.81, "DD-r²SCAN": 4.78, "HISS": 4.52, "r²SCAN": 3.6}, "Marcus's_barrier_eV": {"HSE06": 1.2, "DD-r²SCAN": 2.04, "HISS": 1.67, "r²SCAN": 1.14}, "emitted_light_eV": {"HSE06": 2.46, "DD-r²SCAN": 3.33, "HISS": 3.04, "r²SCAN": 2.32}, "its_width_at_0_K_eV": {"HSE06": 0.67, "DD-r²SCAN": 0.69, "HISS": 0.7, "r²SCAN": 0.66}, "absorbed_light_that_frees_the_carrier_eV": {"HSE06": 5.07, "DD-r²SCAN": 6.13, "HISS": 5.89, "r²SCAN": 4.78}, "direct_multiphonon_cross_section_at_300_K_cm²": {"HSE06": 6.6e-23, "DD-r²SCAN": "under 1e-24", "HISS": "under 1e-24", "r²SCAN": 2.6e-22}, "in_HSE06": {"coupling_eV_per_u½Å": 0.058, "coupling_taken_at": "Pb_Al(-1)", "Sommerfeld_factor_at_300_K": 1.0, "coefficient_at_300_K_cm³_per_s": 1.3e-15, "cross_section_cm²": {"150 K": 9e-24, "450 K": 7.5e-22}, "its_activation_energy_near_300_K_eV": 0.13}}, "hole_capture": {"reaction": "Pb_Al(-1) + h⁺ → Pb_Al(0)", "centre": "attractive", "energy_released_eV": {"HSE06": 4.31, "DD-r²SCAN": 5.37, "HISS": 4.93, "r²SCAN": 3.55}, "barrier_on_the_curves_eV": {"DD-r²SCAN": "over 2.5", "HISS": "over 2.5"}, "Marcus's_barrier_eV": {"HSE06": 1.72, "DD-r²SCAN": "over 2.5", "HISS": 2.15, "r²SCAN": 1.1}, "emitted_light_eV": {"HSE06": 3.04, "DD-r²SCAN": 4.02, "HISS": 3.55, "r²SCAN": 2.37}, "its_width_at_0_K_eV": {"HSE06": 0.63, "DD-r²SCAN": 0.65, "HISS": 0.65, "r²SCAN": 0.61}, "absorbed_light_that_frees_the_carrier_eV": {"HSE06": 5.66, "DD-r²SCAN": 6.82, "HISS": 6.41, "r²SCAN": 4.83}, "doubts_on_the_cross_section": "In HSE06 the capture releases over three times its relaxation energy, where one vibration gives far too little, and other routes usually take over. An attractive centre often captures much faster through its hydrogen-like states.", "direct_multiphonon_cross_section_at_300_K_cm²": {"HSE06": "under 1e-24", "DD-r²SCAN": "under 1e-24", "HISS": "under 1e-24", "r²SCAN": 3.8e-23}, "in_HSE06": {"coupling_eV_per_u½Å": 0.02, "coupling_taken_at": "Pb_Al(0)", "Sommerfeld_factor_at_300_K": 15.0}}, "agreement_between_methods": {"the_level_lies": {"in the gap's upper half": "HSE06, DD-r²SCAN and HISS", "in the gap's lower half": "r²SCAN"}, "the_lower_barrier_on_the_curves_is": {"the electron's": "HSE06, DD-r²SCAN, HISS and r²SCAN"}, "the_electron's_capture_is": {"inverted": "HSE06, DD-r²SCAN, HISS and r²SCAN"}, "the_hole's_capture_is": {"inverted": "HSE06, DD-r²SCAN, HISS and r²SCAN"}, "range_of_λ_among_the_hybrids_as_percent_of_its_mean": 9}, "atoms_in_HSE06": {"orbital_that_takes_the_carrier": "By Löwdin's projections at x = 0.5 and one k-point, which can make like atoms differ, it has 39% on Pb1 (mostly s), 14% on O3 (mostly p), 14% on O1 (mostly p) and 14% on O2 (mostly p), and 1% on the half of the atoms that is furthest from the defect.", "bonds_and_near_distances_that_change_most_Å_from_0_to_-1": ["O5–Pb1 2.327 → 2.464", "O6–Pb1 2.327 → 2.464", "O4–Pb1 2.327 → 2.464", "O1–Pb1 2.102 → 2.190", "O2–Pb1 2.102 → 2.190", "O3–Pb1 2.102 → 2.189"], "columns": "atom | place at x = 0, in Å from the defect's middle | move to x = 1, in Å | moments at x = 0 and 1, in μB | Bader charges likewise", "nearest_atoms": ["Pb1 | 0.00 0.00 0.00 | 0.00 0.00 0.14 | 0.32 0.00 | 1.79 1.40", "O1 | -0.92 1.81 0.54 | -0.06 0.11 -0.01 | 0.15 0.00 | -1.56 -1.66", "O2 | 2.03 -0.11 0.54 | 0.12 -0.01 -0.01 | 0.15 0.00 | -1.56 -1.66", "O3 | -1.11 -1.70 0.54 | -0.07 -0.10 -0.01 | 0.15 0.00 | -1.56 -1.66", "O4 | -1.54 -0.06 -1.75 | -0.01 0.00 -0.03 | 0.04 0.00 | -1.64 -1.68", "O5 | 0.72 1.36 -1.75 | 0.01 0.01 -0.03 | 0.04 0.00 | -1.64 -1.68", "O6 | 0.82 -1.30 -1.75 | 0.01 -0.01 -0.03 | 0.04 0.00 | -1.64 -1.68"]}, "curves_in_HSE06": {"columns": "x | Q in u½Å | the cell's energy in eV above its own minimum, of Pb_Al(0) | of Pb_Al(-1). Brackets mark a point that the curve leaves out, as one charge's electrons are changing their state there or before it, and a dash one that wasn't obtained.", "points": ["-1.62 | -3.82 | 2.598 | (6.476)", "-1.20 | -2.83 | 1.405 | 4.695", "-0.79 | -1.87 | 0.607 | 3.141", "-0.39 | -0.93 | 0.147 | 1.884", "0.00 | 0.00 | 0.000 | 0.958", "0.25 | 0.59 | 0.057 | 0.533", "0.50 | 1.18 | 0.224 | 0.235", "0.75 | 1.77 | 0.496 | 0.058", "1.00 | 2.36 | 0.866 | 0.000", "1.39 | 3.28 | 1.623 | 0.135", "2.28 | 5.39 | 4.071 | 1.388", "2.77 | 6.55 | 5.769 | 2.585"]}, "host_crystal": {"primitive_cell_Å": ["-4.7596 0.0000 0.0000", "2.3798 -4.1219 0.0000", "-2.3798 1.3740 4.3321"], "supercell_matrix": [[-2, -3, -1], [0, 2, -1], [3, 0, -1]], "nearest_image_Å": 12.7, "means_over_directions_in_r²SCAN": {"optical_permittivity": 3.1, "static_permittivity": 10.1, "mean_longitudinal_optical_phonon_meV": 108}, "masses_of_one_band_and_valley_in_HSE06": {"electron": {"density_of_states": 0.38, "harmonic_mean": 0.38}, "hole": {"density_of_states": 2.1, "harmonic_mean": 0.9}}}, "run_times": ["HSE06 relaxation and search for lower electronic states in our DFT code, 3 runs (190 atoms): 17 to 22 s each on one H100.", "HSE06 in our DFT code: both charges' relaxations, the points of both curves, and the searches for lower electronic states (190 atoms): 139 s on one H100.", "HSE06 relaxation of the perfect supercell, and band edges in the primitive cell, in our DFT code (190 atoms): 22 s on one H200.", "HSE06 electron–phonon couplings with the band edges in our DFT code (190 atoms): 103 s on one H100.", "DD-r²SCAN in our DFT code: both charges' relaxations, the points of both curves, and the searches for lower electronic states (190 atoms): 182 s on one H100.", "DD-r²SCAN relaxation of the perfect supercell, and band edges in the primitive cell, in our DFT code (190 atoms): 14 s on one H200.", "HISS in our DFT code: both charges' relaxations, the points of both curves, and the searches for lower electronic states (190 atoms): 181 s on one H100.", "HISS relaxation of the perfect supercell, and band edges in the primitive cell, in our DFT code (190 atoms): 28 s on one H200.", "r²SCAN in our DFT code: both charges' relaxations, the points of both curves, and the searches for lower electronic states (190 atoms): 600 s on 32 vCPUs (AMD EPYC 9755).", "r²SCAN relaxation of the perfect supercell, and band edges in the primitive cell, in our DFT code (190 atoms): 12 s on 32 vCPUs (AMD EPYC)."]}